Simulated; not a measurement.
{"formula": "SrCaGa", "space_group": "Pnma", "property": "electric field gradients and quadrupole couplings", "method": {"name": "r²SCAN", "program": "dft", "known_error": "In our tests on 74 crystals, 83 quadrupole couplings of various elements lay typically 10% from the measured ones, and within 25% four times in five, though small ones can be far off."}, "notes": ["The gradients are for atoms at rest. Vzz is the tensor's principal value of largest size. A coupling is the size of eQVzz/h, for the isotope's tabulated quadrupole moment Q (Stone, IAEA, INDC(NDS)-0833, 2021)."], "caution": "Some of these results are doubtful; see the notes after them.", "structure": {"cell": {"a": 7.661, "b": 3.808, "c": 13.866}, "sites": [["Sr", "4c", 0.1366, 0.25, 0.1135], ["Ca", "4c", 0.125, 0.25, 0.373], ["Ga", "4c", 0.1201, 0.25, 0.7562]], "relaxed_in": "r²SCAN", "starting_structure": "a calculated one from the Alexandria database"}, "values": {"sites": {"Sr": {"Vzz_1e21_V_per_m2": -1.08, "asymmetry": 0.69, "isotope": "87Sr", "quadrupole_coupling_size_MHz": 7.95, "highest_NQR_line_MHz": 1.27}, "Ca": {"Vzz_1e21_V_per_m2": 0.35, "asymmetry": 0.75, "isotope": "43Ca", "quadrupole_coupling_size_MHz": 0.346, "highest_NQR_line_MHz": 0.07}, "Ga": {"Vzz_1e21_V_per_m2": -2.51, "asymmetry": 0.12, "Vzz_axis": "at 56° to its shortest bond (to Ca)", "isotope": "69Ga", "quadrupole_coupling_size_MHz": 10.4, "highest_NQR_line_MHz": 5.19}}}, "ground_state": {"method": "r²SCAN", "program": "dft", "energy_above_hull_meV_per_atom": 63, "magnetic_order": "none"}, "notes_on_the_results": {"notes": ["Among the atoms of Ga, Vzz lies along 2 different directions.", "By Löwdin's projections, Ga's p orbital along the axis of Vzz holds 0.94 electrons, and the two across it 0.74 each on average. These counts move charge from anions to cations, so they compare only between sites with like neighbours, and to about 0.03 electron. In our tests such counts followed large changes of a gradient, but not always those of about 10%.", "At Sr and Ca, a coarser mesh of k-points may change the gradient by up to a quarter, or by 0.04 × 10²¹ V/m² where it is small.", "The remaining notes are on the crystal's structure and ground state.", "Another structure of this formula, one from Alexandria in space group Pnma too but with its atoms arranged differently, lies 40 meV per atom below the crystal."]}, "run_times": {"this_property": ["r²SCAN single point with electric field gradients, 2 runs (12 atoms): 14 s (240 k-points) and 19 s (504 k-points) on 16 vCPUs (Intel Xeon).", "r²SCAN single point (12 atoms, 240 k-points): 20 s on 16 vCPUs (Intel Xeon).", "Together these used 14 vCPU-minutes."]}}